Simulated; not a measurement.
{"title": "A matched pair for the selective deposition of GeSn: SnCl₄, with no inhibitor, on H-terminated Ge and on SiO₂", "precursor": "SnCl₄ [tin tetrachloride]", "series": ["Selective deposition: SnCl₄ [tin tetrachloride], with no inhibitor, on two surfaces. The first is each member in turn, and the second is amorphous SiO₂ with 4.1 OH per nm²", "Selective deposition: each precursor, with no inhibitor, on two surfaces. The first is Ge(100)-(2×1), with one H on each dimer atom, and the second is amorphous SiO₂ with 4.1 OH per nm²"], "method": "Plane-wave PAW DFT, on periodic slabs. Learned potentials quenched any glass and proposed the poses and paths, and r²SCAN+rVV10 refined the lowest, so it gives the structures, bond lengths and charges. The other functionals' energies are single points on those structures, with hybrids only where the slab has a gap. A lower pose or path may exist, and only a few sorts of first reaction were searched.", "known_errors": "Such calculations failed our test of whether they predict a measured selectivity. A kinetic rule, which we fixed beforehand, turned their energies into a call of growth on one surface, on the other, or with no selectivity. It was right for 22 of 50 published cases (44%), where always saying “no selectivity” is right for 25. Of the 25 selective cases it got 6 and had 3 backwards, and it called 9 of the other 25 selective. Where all the functionals agreed it was right for 19 of 38. On 24 further cases it got 11, as does that same guess. This tests the slabs, the energies and that rule together, and says nothing of any one energy's accuracy. The simpler comparisons of rates that are given here weren't tested themselves, and neither they nor the methods' agreement should be read as a forecast of whether or where a film grows. Each surface is one small, ideal patch, which is taken to stay as it is. A rate is that of the most reactive site that was found, however scarce, so a face with few such sites can seem as reactive as one with many. Steps, grain boundaries, dirt, later reactions, the precursor's decomposition in the gas and the growth of nuclei are left out, so a ratio of first steps' rates isn't a film's selectivity. This method's transition states missed our check against measurements: r²SCAN+rVV10 put 18 of 19, mostly of small molecules on silicon and metals, lower against the gas than experiments do, and was off by 0.38 eV on average (76% of their mean size, or 3.7 decades in a rate at 250 °C), and rev-vdW-DF2 by 0.30 eV (59%). A second check judged r²SCAN+rVV10's mean errors by pass marks that we fixed beforehand. Its measurements are mostly of small molecules, and its desorptions mostly of weakly bound ones, near 200 K. The 55 free-energy barriers to desorption from metals were 22% off, mostly too high, which passes, but is no better than guessing one value for all (rev-vdW-DF2 was 30% off, mostly too low, and misses). Without Au and Ag r²SCAN+rVV10's error is 32%, which would miss. The 31 on bare oxides and graphite were 18% off, which passes (rev-vdW-DF2 was 29% off, and misses). The 20 prefactors of desorption were 1.5 decades off, mostly too high, which only just passes, but is no better than guessing one value for all. The 16 free-energy barriers to a first reaction on metals were 26% off, mostly too low, which misses (rev-vdW-DF2 was 26% off, mostly too low, and misses). The 14 free-energy barriers to a layer's decomposition on metals were 51% off, mostly too high, which misses, and is no better than guessing one value for all (rev-vdW-DF2 was 50% off, and misses). The worst was four times too high, in a perfect layer that left its fragments no free site, and 3 more layers gave no value. The 10 chances that a precursor reacts at a collision were 4.2 decades off, too high in 8, which misses, and is no better than guessing one value for all (rev-vdW-DF2 was 4.0 decades off, too high in 8, and misses). About half of those references are our estimates from the dose that saturates a face, whereas the calculation is for its best site. The 12 chances that H₂ or CH₄ reacts at a collision with a metal were 1.6 decades off, too high in 12, which passes (rev-vdW-DF2 was 1.0 decades off, too high in 10, and passes). The 43 full layers' densities were 27% off, which misses. On metals the outcome was right for 42 of 43 molecules that react on heating, and 18 of 27 that leave whole, which misses. Another 5 of its slowest cases hadn't ended. No rate was checked for a precursor of Mo, Ru or Hf, on a native oxide, or for any precursor on a layer. Our H-terminated Ge(100) is taken to keep all its H, but a dimer's loss of H₂ costs only 1.3 eV on average in r²SCAN+rVV10. So a hot face has some bare dimers, whose reactions are left out, and can outweigh those that are given. The SiO₂ slab isn't in its lowest form. The values here count from the slab as it was prepared, unless they say otherwise.", "definitions": "Energies are electronic ones, in eV, with no zero-point term. A binding energy, a top and a reaction energy count from the surface and the molecule apart, and are negative where they lie lower. A reaction's top is its highest saddle, or what stands in for one, and its products may lie higher still. Its barrier is that top above the whole molecule's bound state, as it's given. No barrier was searched between that state and the gas or a path's start, so the desorption barrier is taken as the binding's size. A reaction's values are those of the site where its path was followed, and its product may lie lower at another. A table of the fastest reaction's rates takes each method's own fastest at each temperature. A star marks what is bound to the surface, and ·H a molecule or ligand that has taken up a hydrogen.", "rates": {"about": "Rates are by transition-state theory, from each named method's energies on r²SCAN+rVV10's structures, with a value for each temperature. The spread is the range of the methods' logarithms. rev-vdW-DF2 and optB88-vdW are close kin, so their agreement shows little. Gases are ideal, with their translation, rigid rotation, symmetry number and spin. Calculated vibrations are r²SCAN+rVV10's harmonic ones, of the whole molecule and of the surface's light atoms that it engages. A small imaginary one counts as real, and any under 50 cm⁻¹ is raised to that. Estimated vibrations come from a rule of ours, which turns a gas's rigid motions into soft vibrations and is fitted to calculated ones, so their prefactors are only typical ones. On 919 calculated states, most of them outside that fit, it misses the free energy's thermal part by 12% on average (about 13-fold in a rate at 280 °C), and by far more with bulky ligands, so it's shifted to match a like calculated state where there is one. Every site is taken to cover 0.2 nm², to match the calculated one, to ignore its neighbours and to trap each molecule that strikes it while it's empty. Desorption follows from that by detailed balance. “At once” marks a constant over kT/h, about 10¹³ s⁻¹, where this theory fails and no spread is given. A reaction's rate is how fast an unreacted site is converted for good, if that were its only reaction. A product can fall back until its by-product leaves, or until a further step uses it up, which is assumed to take a second. Only the time that a site spends unreacted is counted, so a rate can exceed that step's. The rate includes the wait for a molecule, so it can't exceed the collisions, and methods that all reach that limit may still differ on the barrier. Tunnelling, other conformers and a weakly bound molecule's free gliding are left out, so the spread isn't the whole error. These are single steps on an ideal face, and not rates of growth.", "celsius": [250, 400, 550], "pressures_Pa": {"precursor": 10}}, "surfaces": {"H-terminated Ge": {"is": "Ge(100)-(2×1), with one H on each dimer atom", "slab's_band_edges_from_the_vacuum_eV": {"r²SCAN+rVV10": {"highest_filled": -4.93, "lowest_empty": -3.54}, "HSE06-D3(BJ)": {"highest_filled": -5.11, "lowest_empty": -3.32}}}, "SiO₂": {"is": "amorphous SiO₂ with 4.1 OH per nm²", "note": "This is one patch of 1.5 nm² of one glass, whose sites differ from each other and from other patches'. It has strained small rings, and hollows about 5 Å deep.", "slab's_band_edges_from_the_vacuum_eV": {"r²SCAN+rVV10": {"highest_filled": -8.15, "lowest_empty": -1.93}, "HSE06-D3(BJ)": {"highest_filled": -9.09, "lowest_empty": -1.75}}}}, "precursor_on_the_clean_surfaces": {"H-terminated Ge": {"cell": "1.28 nm², 80 atoms before the gas, 2×2 k-points and 510 eV", "whole_molecule": {"held_by": "no bond or hydrogen bond, going by distances", "shortest_distances_Å": {"its Sn to the face's H": 2.94}, "binding_energy_eV": {"r²SCAN+rVV10": -0.45, "rev-vdW-DF2": -0.37, "optB88-vdW": -0.53, "HSE06-D3(BJ)": -0.64, "spread": "0.27 eV (60%)"}, "vibrations": "calculated", "desorption": {"log10_rate_constant_per_second": {"r²SCAN+rVV10": [12.7, "at once", "at once"], "rev-vdW-DF2": ["at once", "at once", "at once"], "optB88-vdW": [11.9, 12.8, "at once"], "HSE06-D3(BJ)": [10.9, 12.0, 12.7]}}}, "fastest_reaction_by_r²SCAN+rVV10_at_400_C": {"equation": "Ge–H* + SnCl₄ → Ge–Cl* + SnHCl₃", "sort": "a swap of its Cl for the hydrogen of the face's Ge–H", "lengths_at_its_top_Å": {"Ge–H, parting": 1.87, "Ge–Cl, forming": 2.74, "Sn–H, forming": 1.82}, "barrier_eV": {"r²SCAN+rVV10": 0.88, "rev-vdW-DF2": 0.71, "optB88-vdW": 0.71, "HSE06-D3(BJ)": 0.92, "spread": "0.21 eV (24%)"}, "top_eV": {"r²SCAN+rVV10": 0.43, "rev-vdW-DF2": 0.34, "optB88-vdW": 0.17, "HSE06-D3(BJ)": 0.28, "spread": "0.26 eV (60%)"}, "reaction_energy_with_the_by_product_in_the_gas_eV": {"r²SCAN+rVV10": -0.05, "rev-vdW-DF2": -0.13, "optB88-vdW": -0.15, "HSE06-D3(BJ)": -0.12, "spread": "0.10 eV"}, "desorption_barrier_of_the_by_product_eV": {"r²SCAN+rVV10": 0.35, "rev-vdW-DF2": 0.28, "optB88-vdW": 0.41, "HSE06-D3(BJ)": 0.48, "spread": "0.20 eV (57%)"}, "vibrations": "calculated", "log10_prefactor_per_second_at_400_C": 12.3}, "log10_rate_of_the_fastest_reaction_per_site_per_second": {"r²SCAN+rVV10": [-4.5, -3.4, -2.6], "rev-vdW-DF2": [-3.6, -2.7, -2.1], "optB88-vdW": [-2.0, -1.4, -1.1], "HSE06-D3(BJ)": [-3.0, -2.2, -1.7], "spread": [2.5, 2.0, 1.5]}, "other_reactions": [{"equation": "Ge–H* + SnCl₄ → Ge–SnCl₃* + HCl", "doubts": ["Its top is the highest structure on the lowest way through all that DFT's search calculated, and may be no true saddle."], "r²SCAN+rVV10": {"top_eV": 0.65, "reaction_energy_with_the_by_product_in_the_gas_eV": -0.54}}, {"equation": "SnCl₄ → SnCl₃* + Cl*", "doubts": ["Some of these results are doubtful; see the notes after them."], "r²SCAN+rVV10": {"top_eV": 1.02, "reaction_energy_eV": -0.79}, "notes_on_the_results": {"doubts": ["Another proposed path, which might be lower, came to nothing in DFT.", "A path with a saddle 0.50 eV lower was passed over, for its poorer product or its other stages."]}}]}, "SiO₂": {"cell": "1.45 nm², 101 atoms before the gas, 1×1 k-points and 540 eV", "whole_molecule": {"held_by": "1 hydrogen bond between its Cl and the face's H", "shortest_distances_Å": {"its Cl to the face's H": 2.41}, "bader_charge_of_the_bound_molecule_e": 0.02, "binding_energy_eV": {"r²SCAN+rVV10": -0.7, "rev-vdW-DF2": -0.6, "optB88-vdW": -0.87, "HSE06-D3(BJ)": -0.83, "ωB97M-V": -0.75, "spread": "0.27 eV (39%)"}, "vibrations": "calculated", "desorption": {"log10_prefactor_per_second_at_400_C": 15.9, "log10_rate_constant_per_second": {"r²SCAN+rVV10": [10.5, 11.8, 12.5], "rev-vdW-DF2": [11.5, 12.5, 13.1], "optB88-vdW": [8.9, 10.5, 11.5], "HSE06-D3(BJ)": [9.3, 10.8, 11.7], "ωB97M-V": [10.1, 11.5, 12.2], "spread": [2.6, 2.0, 1.6]}}}, "fastest_reaction_by_r²SCAN+rVV10_at_400_C": {"equation": "O–H* + SnCl₄ → O–SnCl₃* + HCl", "sort": "exchange of its Cl with the face's O–H", "lengths_at_its_top_Å": {"O–H, parting": 1.21, "H–Cl, forming": 1.56, "Sn–O, forming": 1.98}, "barrier_eV": {"r²SCAN+rVV10": 0.72, "rev-vdW-DF2": 0.76, "optB88-vdW": 0.89, "HSE06-D3(BJ)": 0.88, "ωB97M-V": 0.91, "spread": "0.19 eV (26%)"}, "top_eV": {"r²SCAN+rVV10": 0.02, "rev-vdW-DF2": 0.15, "optB88-vdW": 0.02, "HSE06-D3(BJ)": 0.05, "ωB97M-V": 0.17, "spread": "0.15 eV"}, "reaction_energy_with_the_by_product_in_the_gas_eV": {"r²SCAN+rVV10": 0.31, "rev-vdW-DF2": 0.33, "optB88-vdW": 0.17, "HSE06-D3(BJ)": 0.22, "ωB97M-V": 0.25, "spread": "0.16 eV (52%)"}, "the_same_with_the_product_settled_to_a_lower_form_which_the_rates_do_not_use_eV": {"r²SCAN+rVV10": 0.16, "rev-vdW-DF2": 0.34, "optB88-vdW": 0.2, "HSE06-D3(BJ)": 0.22, "ωB97M-V": 0.13, "spread": "0.21 eV (131%)"}, "desorption_barrier_of_the_by_product_eV": {"r²SCAN+rVV10": 0.36, "rev-vdW-DF2": 0.28, "optB88-vdW": 0.3, "HSE06-D3(BJ)": 0.31, "ωB97M-V": 0.28, "spread": "0.08 eV (22%)"}, "vibrations": "calculated", "log10_prefactor_per_second_at_400_C": 11.8, "notes_on_the_results": {"doubts": ["A path with a saddle 0.21 eV lower was passed over, for its poorer product or its other stages."]}}, "log10_rate_of_the_fastest_reaction_per_site_per_second": {"r²SCAN+rVV10": [-0.1, -0.2, -0.2], "rev-vdW-DF2": [-1.4, -1.1, -1.0], "optB88-vdW": [-0.1, -0.2, -0.1], "HSE06-D3(BJ)": [-0.4, -0.4, -0.3], "ωB97M-V": [-1.5, -1.3, -1.1], "spread": [1.4, 1.1, 1.0]}}}, "comparison": {"about": "These are calculated steps on ideal slabs, and no forecast of whether or where a film grows, even where the methods agree. A rule that we built on such steps called 22 of 50 published cases of selective deposition rightly (44%), where always saying “no selectivity” gets 25. What follows comes from the same states as the rates above. The precursor's uptake is how often an empty site gains it for at least a second. Where the bound molecule stays that long, every collision is assumed to count, less any that a calculated saddle before that state turns back. Otherwise it's the collisions times the chance of its likeliest reaction that leaves its central atom there. It has a range where a product can fall back or carry that atom off, or where the whole molecule, if it ignored its neighbours, would fill most sites but leaves within a second, as the further step that uses that state up takes a second or no time. Where r²SCAN+rVV10 has a by-product leave within that second, its calculated exit is the further step, and gives no range.", "log10_of_the_precursor's_uptake_on_H-terminated Ge_over_that_on_SiO₂": {"r²SCAN+rVV10": ["-5.7 to -4.3", -4.1, -3.1], "rev-vdW-DF2": ["-3.7 to -2.2", "-2.6 to -1.5", -1.8], "optB88-vdW": ["-3.5 to -1.9", "-2.4 to -1.3", -1.7], "HSE06-D3(BJ)": ["-4.1 to -2.6", "-2.9 to -1.8", -2.1], "spread": [2.4, 2.8, 1.4]}, "at_400_C": "By r²SCAN+rVV10, on H-terminated Ge the precursor is taken up by reacting (Ge–H* + SnCl₄ → Ge–SnCl₃* + HCl), at very roughly 10^-4 s⁻¹. On H-terminated Ge the top is approximate, so the rate is rough. On H-terminated Ge every H is taken to stay, but some may leave as H₂ at this temperature, and the uptake at the freed atoms, which is left out, could be far faster and so overturn any lead of the other face's. On H-terminated Ge the precursor also reacts and leaves again (Ge–H* + SnCl₄ → Ge–Cl* + SnHCl₃), at about 10^-3 s⁻¹, which doesn't deposit its central atom but changes the face. On SiO₂ the precursor is taken up by reacting (O–H* + SnCl₄ → O–SnCl₃* + HCl), at about 10^0 s⁻¹. On SiO₂ that reaction may have an easier way than the one that is given, so the rate may be too low. Its calculated uptake is at least tenfold faster on SiO₂ by all 4 methods."}, "run_times": {"about": "Measured hours of all the calculations that this pair draws on, most of which other records share. A card is a GPU.", "programs": ["dft", "dft", "PET-MAD-S 1.6.0", "simple-dftd3 1.7"], "r²SCAN+rVV10": {"core_hours": 253.88}, "rev-vdW-DF2": {"core_hours": 16.23}, "optB88-vdW": {"core_hours": 19.36}, "HSE06-D3(BJ)": {"core_hours": 71.7}, "ωB97M-V": {"core_hours": 201.8, "card_hours": 0.01}, "searches, and other runs": {"core_hours": 73.13, "card_hours": 0.08}}}